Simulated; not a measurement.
{"material": "amorphous Nb₀.₈Y₀.₂O₂.₃ on GaN", "family": "amorphous insulators on GaN and silicon carbide", "design": {"channel": "GaN", "host": "Nb", "guest": "Y", "share": 0.2, "nitrogen": 0}, "what": "one cell of amorphous Nb₀.₈Y₀.₂O₂.₃", "formula": "Nb24Y6O69", "method": "Quenched from the melt with the learned potential PET-MAD, which also gave the vibrations, and relaxed with its cell in r²SCAN (our DFT code). The gap with vibrations is from one snapshot, so its difference from the gap at rest is noisy. A gap is at Γ. It passes over one filled level for every 20 anions, and up to as many empty ones that are spread over fewer than ten atoms. The number of empty levels that are passed over is 0 in r²SCAN, 0 in HSE06, and in dielectric-dependent PBE0 0 at rest and 2 in the snapshot. So those four gaps may not all end on the same level. With no empty level passed over in each, and the same filled ones, the gaps would be 3.61, 4.66, 5.51 and 4.97 eV. Our DFT code is version 0.2.0, and VASP is version 6.6.1, in our patched build r10. PET-MAD gives forces in two ways, as the gradient of its energy and by a quicker direct prediction, which needn't agree with it. This cell was quenched with the gradient, and the glasses in the method's own check against measurements with the direct forces. The optical permittivity is from r²SCAN in VASP.", "check_against_measurements": {"summary": "Barriers for holes were compared with 18 photoemission values from three groups, mostly of simple oxides on GaN. A change of insulator within one group's values was 0.63 eV off, against 1.03 eV for predicting no change, but among the metal oxides alone it was hardly better than predicting no change. Barriers for electrons failed the same check (1.6 eV off, no better than no change), and oxynitrides, the interface's own dipole and the other properties are unchecked.", "properties": {"barrier for holes": {"bar": "missed, with an error in a change of 0.63 eV, where 0.5 was allowed and predicting no change gives 1.03", "least_change_taken_as_resolved": "0.65 eV"}}, "failed": {"barrier for electrons": "an error in a change of 1.63 eV, against a bar of 0.50 and 1.60 for predicting no change"}}, "known_limit": "Against 12 measured cases on GaN and SiC, ten of this method's conduction edges were within about 0.8 eV, as often high as low. MgO's was about 3 eV too low, and that of an oxide of Al and Ti 1.5 eV too high. So a change in the barrier for electrons between insulators was no better than predicting none.", "caveats": ["By our own rule, a cell is partly crystallised if its cations' strongest Bragg peak is over half a perfect crystal's. Glassy ones have 0.15 to 0.4 of it, and some lie between.", "The hybrid's gaps of these glasses can miss those of real films by about 2 eV either way. Silica's is 9.9 eV against a measured 8.9 (Afanas'ev and Stesmans, 2000), and MgO's barriers on GaN are 2.3 eV for holes and 0.1 for electrons, against a measured 1.2 and 2.8 (Supardan and colleagues, 2019)."], "quench_ps": 13.8, "partly_crystallised": false, "density_g_cm3": 4.002, "optical_permittivity_zz": 3.871, "gap_ev": {"r2scan": 3.607, "hse06": 4.664, "dielectric_dependent_pbe0": 5.508, "dielectric_dependent_pbe0_with_vibrations": 5.226}, "cations": {"Nb": {"anions_around": 5.25, "median_bond_angstrom": 1.946}, "Y": {"anions_around": 6.333, "median_bond_angstrom": 2.281}}, "largest_force_left_ev_angstrom": 0.019, "structure_from_learned_potential": {"lattice_angstrom": [[11.731, 0.0, 0.0], [0.0, 11.731, 0.0], [0.0, 0.0, 11.731]], "sites_fractional": [["O", 0.2025, 0.0515, 0.0132], ["Y", 0.5179, 0.6541, 0.3252], ["O", 0.5241, 0.1977, 0.9504], ["O", 0.4072, 0.5022, 0.585], ["Nb", 0.3217, 0.4932, 0.7348], ["O", 0.1661, 0.818, 0.5442], ["O", 0.5855, 0.7368, 0.159], ["Nb", 0.7831, 0.0798, 0.0911], ["O", 0.804, 0.6462, 0.7161], ["O", 0.6974, 0.4313, 0.065], ["Nb", 0.052, 0.1512, 0.4577], ["O", 0.7008, 0.0113, 0.5595], ["O", 0.3754, 0.155, 0.237], ["O", 0.6358, 0.1967, 0.7591], ["O", 0.0845, 0.2556, 0.3502], ["Nb", 0.8804, 0.7928, 0.7193], ["Nb", 0.1571, 0.0707, 0.855], ["Nb", 0.9917, 0.2667, 0.6814], ["O", 0.7166, 0.8976, 0.3847], ["Nb", 0.3098, 0.4235, 0.491], ["O", 0.0359, 0.7621, 0.7545], ["O", 0.7692, 0.094, 0.9374], ["O", 0.8198, 0.6338, 0.1376], ["Nb", 0.1873, 0.7962, 0.6933], ["O", 0.2861, 0.5983, 0.9821], ["O", 0.5995, 0.7365, 0.7536], ["O", 0.1806, 0.9506, 0.7466], ["O", 0.7099, 0.2184, 0.1295], ["O", 0.0306, 0.7577, 0.0744], ["O", 0.368, 0.3156, 0.0472], ["O", 0.0882, 0.2214, 0.8324], ["O", 0.3476, 0.8129, 0.722], ["Nb", 0.6919, 0.3682, 0.2223], ["O", 0.8327, 0.3752, 0.2797], ["O", 0.5032, 0.8446, 0.3496], ["O", 0.871, 0.1862, 0.7246], ["O", 0.6605, 0.6634, 0.4366], ["O", 0.6837, 0.6336, 0.9351], ["O", 0.8323, 0.7731, 0.5499], ["O", 0.4464, 0.7932, 0.9352], ["Nb", 0.2319, 0.5864, 0.2906], ["Nb", 0.5696, 0.9496, 0.4756], ["Nb", 0.4023, 0.6784, 0.0433], ["O", 0.5867, 0.2869, 0.3185], ["O", 0.1312, 0.3293, 0.0371], ["O", 0.0041, 0.5181, 0.9878], ["Y", 0.0596, 0.9459, 0.0765], ["O", 0.8893, 0.2999, 0.9701], ["Nb", 0.9759, 0.6189, 0.1089], ["Y", 0.9879, 0.422, 0.3784], ["O", 0.1505, 0.0255, 0.4327], ["O", 0.8733, 0.5321, 0.4763], ["O", 0.0274, 0.9974, 0.8998], ["O", 0.9089, 0.0781, 0.4358], ["O", 0.172, 0.4804, 0.408], ["O", 0.3497, 0.6902, 0.1975], ["O", 0.2408, 0.4875, 0.1666], ["Nb", 0.5697, 0.91, 0.2086], ["Nb", 0.6294, 0.5642, 0.7744], ["O", 0.2342, 0.4242, 0.8567], ["O", 0.045, 0.5637, 0.2411], ["O", 0.238, 0.6254, 0.7171], ["Nb", 0.7635, 0.6174, 0.5425], ["O", 0.4617, 0.958, 0.1131], ["O", 0.5747, 0.0486, 0.3002], ["O", 0.4676, 0.5441, 0.7986], ["O", 0.1023, 0.1628, 0.6136], ["Nb", 0.4782, 0.181, 0.7978], ["O", 0.3685, 0.5457, 0.371], ["O", 0.6274, 0.5151, 0.2479], ["O", 0.5475, 0.9925, 0.7869], ["O", 0.1542, 0.9158, 0.2326], ["O", 0.9612, 0.3033, 0.5274], ["O", 0.8943, 0.9455, 0.6397], ["Y", 0.6995, 0.2825, 0.9261], ["O", 0.5191, 0.866, 0.5908], ["Nb", 0.4699, 0.1791, 0.353], ["O", 0.7992, 0.8673, 0.824], ["Y", 0.7479, 0.0414, 0.7479], ["O", 0.419, 0.3134, 0.7496], ["O", 0.3351, 0.1051, 0.8512], ["O", 0.3745, 0.2889, 0.4379], ["O", 0.929, 0.0599, 0.1371], ["O", 0.4695, 0.0784, 0.4855], ["Nb", 0.0172, 0.3628, 0.9226], ["Nb", 0.8379, 0.9349, 0.4797], ["Y", 0.3756, 0.1208, 0.0482], ["Nb", 0.1198, 0.8744, 0.3765], ["O", 0.2253, 0.3977, 0.6225], ["Nb", 0.6667, 0.5973, 0.0818], ["O", 0.6496, 0.5264, 0.6206], ["O", 0.501, 0.5577, 0.0523], ["O", 0.9639, 0.8646, 0.3838], ["O", 0.7109, 0.9435, 0.1312], ["O", 0.6921, 0.4357, 0.8293], ["Nb", 0.4919, 0.8435, 0.7789], ["O", 0.1778, 0.722, 0.3501], ["Nb", 0.2629, 0.4197, 0.0194], ["O", 0.9881, 0.4057, 0.7675]]}, "structure_after_r2scan": {"lattice_angstrom": [[11.511, 0.158, -0.092], [0.158, 11.479, 0.125], [-0.092, 0.125, 12.147]], "sites_fractional": [["O", 0.2084, 0.0285, 0.0147], ["Y", 0.5186, 0.6542, 0.3097], ["O", 0.5075, 0.209, 0.9511], ["O", 0.4033, 0.513, 0.5784], ["Nb", 0.3325, 0.4714, 0.7309], ["O", 0.145, 0.7987, 0.5566], ["O", 0.5801, 0.7442, 0.144], ["Nb", 0.7849, 0.0776, 0.0843], ["O", 0.7975, 0.6427, 0.7142], ["O", 0.7009, 0.4351, 0.0603], ["Nb", 0.0582, 0.1525, 0.4757], ["O", 0.6951, 0.0174, 0.5569], ["O", 0.3677, 0.1752, 0.2314], ["O", 0.6298, 0.2037, 0.7733], ["O", 0.0962, 0.2588, 0.372], ["Nb", 0.874, 0.7925, 0.721], ["Nb", 0.1537, 0.0469, 0.8626], ["Nb", 0.992, 0.2665, 0.6893], ["O", 0.7206, 0.9019, 0.389], ["Nb", 0.3121, 0.4263, 0.49], ["O", 0.0285, 0.7526, 0.7642], ["O", 0.7626, 0.0908, 0.9353], ["O", 0.8404, 0.6273, 0.1148], ["Nb", 0.1815, 0.7701, 0.6979], ["O", 0.2855, 0.613, 0.9809], ["O", 0.5924, 0.738, 0.7541], ["O", 0.1876, 0.9258, 0.7679], ["O", 0.7113, 0.2194, 0.1249], ["O", 0.0602, 0.74, 0.0815], ["O", 0.3777, 0.3616, 0.0682], ["O", 0.0814, 0.2039, 0.8363], ["O", 0.3489, 0.7971, 0.6997], ["Nb", 0.7008, 0.3714, 0.214], ["O", 0.8445, 0.3748, 0.2731], ["O", 0.5034, 0.8491, 0.3349], ["O", 0.8652, 0.1898, 0.7224], ["O", 0.6493, 0.6637, 0.4365], ["O", 0.6898, 0.637, 0.9284], ["O", 0.8215, 0.7768, 0.5583], ["O", 0.4365, 0.8065, 0.9217], ["Nb", 0.2313, 0.593, 0.288], ["Nb", 0.5679, 0.945, 0.4665], ["Nb", 0.4059, 0.6915, 0.0382], ["O", 0.591, 0.2969, 0.3061], ["O", 0.1624, 0.2963, 0.0246], ["O", 0.0326, 0.4914, 0.0003], ["Y", 0.0677, 0.9331, 0.0863], ["O", 0.892, 0.2828, 0.9804], ["Nb", 0.0034, 0.6013, 0.1169], ["Y", 0.9877, 0.4265, 0.3883], ["O", 0.1587, 0.0197, 0.4541], ["O", 0.868, 0.5324, 0.483], ["O", 0.0219, 0.9809, 0.9127], ["O", 0.9124, 0.0856, 0.4472], ["O", 0.1747, 0.487, 0.4074], ["O", 0.349, 0.6861, 0.1887], ["O", 0.1903, 0.5178, 0.1517], ["Nb", 0.5605, 0.9226, 0.1976], ["Nb", 0.64, 0.5635, 0.7714], ["O", 0.2515, 0.4257, 0.8615], ["O", 0.0318, 0.5818, 0.2687], ["O", 0.2315, 0.6094, 0.7173], ["Nb", 0.7543, 0.6195, 0.5431], ["O", 0.4486, 0.9781, 0.1068], ["O", 0.5763, 0.0588, 0.2833], ["O", 0.4747, 0.5312, 0.79], ["O", 0.1024, 0.1535, 0.6294], ["Nb", 0.4706, 0.1747, 0.8043], ["O", 0.3734, 0.5342, 0.353], ["O", 0.6408, 0.5268, 0.2338], ["O", 0.5277, 0.0042, 0.7685], ["O", 0.1414, 0.9224, 0.2514], ["O", 0.9669, 0.3072, 0.539], ["O", 0.8937, 0.9471, 0.6454], ["Y", 0.693, 0.285, 0.9317], ["O", 0.5211, 0.8634, 0.5802], ["Nb", 0.4712, 0.1887, 0.3402], ["O", 0.7853, 0.8675, 0.8175], ["Y", 0.7404, 0.0472, 0.7444], ["O", 0.4108, 0.3078, 0.7339], ["O", 0.3234, 0.1141, 0.8585], ["O", 0.3877, 0.2943, 0.4367], ["O", 0.9324, 0.0539, 0.1332], ["O", 0.464, 0.0754, 0.4619], ["Nb", 0.0227, 0.3393, 0.9297], ["Nb", 0.8366, 0.9413, 0.4885], ["Y", 0.3493, 0.1543, 0.0484], ["Nb", 0.1214, 0.875, 0.3922], ["O", 0.229, 0.3889, 0.6161], ["Nb", 0.6779, 0.6067, 0.0722], ["O", 0.6468, 0.5237, 0.6219], ["O", 0.507, 0.569, 0.0365], ["O", 0.964, 0.8622, 0.4015], ["O", 0.708, 0.9432, 0.1273], ["O", 0.7109, 0.4349, 0.8288], ["Nb", 0.4788, 0.8449, 0.7711], ["O", 0.2056, 0.7287, 0.361], ["Nb", 0.2528, 0.4386, 0.0199], ["O", 0.9895, 0.399, 0.7845]]}, "run_times": ["r²SCAN and HSE06 on the channel's crystal in our DFT code (4 atoms): 11 s on 16 vCPUs (Intel Xeon).", "melt and quench of the insulator on the channel with PET-MAD, 10 runs (276 atoms): 580 to 2,749 s each on 16 vCPUs (AMD EPYC, Intel Xeon).", "r²SCAN relaxation of the stack in our DFT code, 10 runs (366 atoms): 575 to 932 s each on 16 vCPUs (Intel Xeon).", "melt, quench and vibrations of the glass with PET-MAD, on its energy's gradient, 6 runs (99 atoms): 3,350 to 3,581 s each on 4 vCPUs (AMD EPYC).", "r²SCAN relaxation of the glass in our DFT code, 6 runs (99 atoms): 157 to 786 s each on 16 vCPUs (AMD EPYC, Intel Xeon).", "levels of the glass in our DFT code, once with HSE06 and twice with dielectric-dependent PBE0, 6 runs (99 atoms): 423 to 667 s each on 16 vCPUs (Intel Xeon)."]}